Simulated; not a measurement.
{"formula": "MnCo3Al4", "space_group": "P4/mmm", "property": "magnetic moments under pressure", "method": {"name": "r²SCAN, from cells of slightly less and more volume with the shape and atoms relaxed, at 0 K", "program": "dft", "known_error": "In our tests of r²SCAN on three strongly magnetic metals, the net moment's fall with pressure was within 12% of the measured one in two of them, but three times too small in YFe₂, and in 29 crystals whose d ln m/d ln V was 1 or more, another meta-GGA found no magnetic order in half, and typically differed by a factor of two in the rest."}, "notes": ["The remaining notes are on the crystal's structure and ground state.", "r²SCAN puts the magnetic metals Cr, Fe and Co too low in energy beside many of their compounds, so one that has been made can seem unstable, most of all where that element is among its competing phases.", "r²SCAN can give a metal moments that are too large, or that the real one lacks, and can choose the wrong order."], "structure": {"cell": {"a": 2.859, "c": 11.612}, "sites": [["Mn", "1a", 0, 0, 0], ["Co", "1b", 0, 0, 0.5], ["Co", "2g", 0, 0, 0.2583], ["Al", "2h", 0.5, 0.5, 0.1412], ["Al", "2h", 0.5, 0.5, 0.3798]], "relaxed_in": "r²SCAN", "starting_structure": "a calculated one from the Alexandria database"}, "values": {"log_moment_slope_with_log_volume": 2.95, "hydrostatic_bulk_modulus_GPa": 140}, "ground_state": {"method": "r²SCAN", "program": "dft", "energy_above_hull_meV_per_atom": 12, "magnetic_order": "ferrimagnetic"}, "notes_on_the_results": {"notes": ["With 2% less and more volume (steps of 0.02 in ln V), and the shape and atoms relaxed, in the same magnetic order, the pressure changes by +2.94 and −2.66 GPa, which is a bulk modulus of 140 GPa. Each 1% of volume changes a by 0.35% and c by 0.30%.", "The integral of the spin density's size, which is 0.67 μB per atom, changes by −6.00% when squeezed and by +5.80% when stretched, so d ln m/d ln V is 2.95. The net moment changes by −0.092 and +0.090 μB per formula unit."]}, "run_times": {"this_property": ["r²SCAN relaxation in a fixed cell, 5 runs (8 atoms, 864 k-points, spin-polarised): from 11 s (3 steps) to 20 s (4 steps) on 16 vCPUs (AMD EPYC), summing to 73 s."]}}